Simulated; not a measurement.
{"material": "amorphous SiO₂/largely crystalline HfO₂ with an oxide layer of 75% In and 25% La", "family": "dipole layers between amorphous silica and largely crystalline hafnia", "design": {"dopant": "La", "codopant": "In", "share": 75}, "added_cations_1e14_per_cm2": {"In": 5.44, "La": 1.81}, "method": "Learned potentials made this structure. NEP89 quenched the two films, and PET-MAD relaxed them, and then, with every mass set to 25 u, melted the middle of the stack at 5000 K, held it at 3200 K for 4.5 ps, cooled it to 1400 K in 9 ps and then to 100 K, and relaxed it. r²SCAN at 500 eV (PAW, Γ point, dipole correction) then relaxed it for up to 12 steps, towards 0.12 eV/Å. Atoms tagged 0 stayed where the potentials put them, and those tagged 2 moved as one body. The undoped stacks' and crystalline oxides' values were calculated beforehand in the DFT code, with the same PAW files. A threshold shift is the vacuum step of a blank, which is the same stack with a layer of HfO₂, less this stack's.", "check_against_measurements": "This method missed its check: for six elements, differences between mean shifts were 0.32 V off, where 0.25 was allowed and predicting no change gives 0.44. That supports a large change's direction, and not its size. The other quantities are unchecked. No measured shift was compared for In.", "limits": "There is no silicon channel, gate metal or fixed charge, and the layer was put at the interface by hand. The potentials have no explicit long-range electrostatics. PET-MAD's energies favour large dipoles more than r²SCAN's do, so it probably exaggerates differences between layers. The slab's free faces can set its gap. The melt's height is fixed by an assumed volume for each oxide, which the added thickness mostly repeats.", "note": "This is one small glass. Its step scatters from glass to glass by 0.6 to 1.2 V, depending on the layer, so only the mean of many is a prediction. A state's shares are as the DFT code divides it among the atoms, and another division would give other shares.", "zero_of_the_shifts": "The blank only adds HfO₂ to HfO₂, which should shift nothing, yet its vacuum step lies 0.26 ± 0.05 V from that of the stack with no layer, for an unknown cause. So the zero of these shifts is unsure by about that much, and those from the blank were mostly more negative than the measured ones. This layer's mean shift is negative from the blank and positive from the stack with no layer, so the calculation doesn't show which way it moves a threshold.", "threshold_shift_of_all_cells_V": {"mean": -0.252, "standard_error": 0.069, "cells": 127, "mean_from_the_stack_with_no_layer": 0.016}, "r2SCAN": {"vacuum_step_hafnia_less_silica_eV": -1.578, "slab_gap_eV": 2.902, "highest_filled_state_shares": {"Si": 0.04, "O": 0.96, "Hf": 0.0, "In": 0.01, "La": 0.0}, "lowest_empty_state_shares": {"Si": 0.05, "O": 0.55, "Hf": 0.04, "In": 0.34, "La": 0.03}, "threshold_shift_V": -0.263, "largest_force_left_eV_per_angstrom": 0.16, "dopants": {"In": {"effective_coordination_number": 4.72, "oxygen_bond_angstrom": 2.128, "share_of_its_oxygens_on_Si": 0.8, "share_of_its_oxygens_on_Hf": 0.2}, "La": {"effective_coordination_number": 5.8, "oxygen_bond_angstrom": 2.5, "share_of_its_oxygens_on_Si": 0.79, "share_of_its_oxygens_on_Hf": 0.29}}, "Si_O_Si_bridges": 37, "oxygens_on_one_Si": 22, "O_O_bonds": 0}, "structure_from_the_learned_potentials": {"cell_angstrom": [10.5, 10.5, 29.0], "elements": "Si O O O O Si Si O O O Si O Si O O Si Si O Si Si O O O O O O O Si O O Si O O O O O O O Si O Si Si O O Si O Si O O O O Si O O O O Si O O O Si O O Si O O Si O O Si Si Si O O O O Hf O O Hf Hf O O O O O Hf O O O O O Hf O O O Hf O O O O O O Hf O O Hf Hf Hf O O O O O Hf O O Hf Hf Hf O O Hf O O Hf O O O O Hf Hf O O Hf O Hf O Hf Hf O Hf Hf O In La In O O O O La O O In O O In O In O O O In", "tags": "11111010010010001101010101001101001111001001101010010010000111100101101111211121121112111212112221221111212212122111111222222121212211222212222211111111111111111111", "positions_angstrom": [[7.543, 3.695, 15.163], [7.236, 9.32, 12.164], [0.286, 9.027, 11.622], [1.796, 0.562, 12.243], [7.21, 4.694, 16.412], [1.683, 9.349, 5.826], [9.068, 6.999, 9.479], [3.358, 4.165, 8.421], [4.925, 0.256, 5.583], [8.369, 8.398, 9.923], [9.61, 0.079, 6.01], [5.833, 0.377, 8.05], [4.816, 2.546, 10.888], [0.012, 7.313, 8.702], [5.95, 8.423, 5.254], [5.747, 9.278, 8.32], [7.793, 2.074, 9.873], [4.036, 3.795, 11.499], [7.364, 8.308, 6.098], [6.413, 1.862, 13.445], [2.105, 6.207, 7.669], [0.595, 4.311, 12.614], [8.967, 1.576, 5.832], [8.431, 2.416, 15.599], [4.511, 8.769, 7.374], [5.803, 9.065, 9.912], [7.072, 8.589, 7.681], [4.584, 9.181, 5.78], [9.036, 2.713, 10.685], [2.892, 8.862, 10.986], [1.116, 0.447, 8.131], [6.307, 2.718, 10.144], [8.209, 4.13, 6.522], [3.106, 8.949, 5.102], [9.258, 9.626, 14.456], [5.577, 2.97, 18.236], [7.808, 0.424, 10.272], [5.327, 1.635, 12.223], [8.014, 2.541, 6.754], [8.266, 6.064, 8.422], [0.142, 9.243, 15.264], [0.682, 6.831, 7.297], [0.907, 7.991, 6.219], [2.133, 2.039, 14.524], [7.267, 9.384, 10.561], [1.533, 2.036, 8.116], [2.386, 0.522, 13.824], [8.243, 2.182, 8.326], [1.442, 5.027, 9.869], [2.145, 10.183, 7.137], [6.48, 2.259, 6.346], [1.591, 9.817, 11.119], [10.131, 0.107, 7.567], [10.202, 5.732, 6.641], [8.334, 4.736, 14.135], [7.892, 6.78, 5.929], [8.597, 5.654, 6.872], [3.987, 2.076, 7.156], [8.492, 9.428, 5.69], [9.181, 6.16, 10.868], [3.414, 7.362, 11.334], [3.627, 6.544, 9.924], [7.927, 2.04, 12.852], [5.31, 1.259, 6.787], [0.48, 10.253, 5.132], [3.781, 1.934, 9.742], [3.064, 2.584, 8.354], [1.26, 10.486, 9.675], [4.589, 7.611, 12.489], [2.675, 5.5, 8.989], [4.622, 6.81, 14.065], [1.998, 3.211, 15.745], [3.268, 3.176, 16.739], [0.401, 2.648, 19.613], [1.945, 9.23, 22.084], [0.107, 0.128, 20.126], [7.101, 9.368, 18.52], [0.217, 7.612, 15.481], [8.944, 9.23, 22.082], [3.739, 9.361, 18.652], [1.974, 6.662, 19.726], [3.696, 8.904, 23.896], [5.358, 8.174, 18.238], [0.344, 7.867, 19.995], [8.418, 0.504, 18.117], [1.941, 1.257, 21.882], [0.036, 4.185, 18.32], [7.335, 9.086, 16.492], [2.029, 8.069, 17.99], [5.444, 3.978, 22.082], [7.164, 0.147, 20.252], [8.945, 3.982, 22.086], [5.426, 6.8, 19.778], [5.404, 5.5, 18.241], [3.694, 1.211, 23.837], [0.193, 6.463, 23.847], [3.696, 10.343, 22.366], [9.04, 5.684, 18.102], [7.195, 6.462, 23.842], [1.946, 3.982, 22.081], [7.176, 2.692, 20.082], [9.017, 8.368, 18.374], [3.623, 7.906, 20.059], [5.483, 1.543, 19.754], [0.197, 3.652, 23.896], [7.177, 7.89, 19.986], [5.444, 7.757, 23.472], [0.194, 10.345, 22.367], [7.16, 4.214, 18.497], [7.193, 3.652, 23.898], [0.242, 5.339, 20.142], [0.194, 8.905, 23.896], [8.942, 1.258, 21.886], [3.543, 2.63, 19.695], [3.898, 4.121, 18.356], [3.642, 5.338, 20.167], [2.008, 4.68, 14.99], [8.85, 1.596, 19.716], [8.998, 6.862, 19.778], [8.944, 7.758, 23.473], [8.946, 6.509, 21.888], [3.696, 6.462, 23.844], [5.444, 2.506, 23.472], [5.442, 1.257, 21.886], [0.194, 1.212, 23.839], [1.95, 1.408, 19.832], [7.193, 8.903, 23.897], [2.073, 0.126, 18.318], [5.442, 6.505, 21.889], [6.054, 7.52, 14.493], [8.944, 2.506, 23.472], [1.944, 7.759, 23.476], [8.846, 3.124, 18.313], [7.232, 5.402, 20.17], [0.195, 5.097, 22.373], [5.445, 9.228, 22.08], [3.695, 5.095, 22.371], [7.195, 1.211, 23.843], [0.341, 9.334, 18.517], [7.195, 5.094, 22.37], [1.943, 6.509, 21.891], [1.945, 2.507, 23.468], [7.196, 10.345, 22.369], [3.694, 3.653, 23.896], [0.592, 5.997, 11.401], [9.358, 0.181, 12.376], [8.181, 0.436, 15.959], [6.177, 3.129, 14.42], [1.97, 5.396, 17.993], [3.854, 10.463, 13.893], [10.414, 9.996, 16.664], [8.008, 6.999, 15.806], [1.374, 9.943, 14.511], [5.36, 0.165, 18.299], [2.801, 4.446, 12.987], [2.352, 6.533, 12.266], [6.566, 0.504, 14.362], [5.564, 9.398, 13.534], [4.52, 5.268, 13.846], [9.102, 3.805, 12.436], [0.68, 3.222, 16.684], [3.726, 0.112, 20.286], [3.508, 7.45, 15.067], [1.991, 6.59, 16.092]]}, "structure_after_r2SCAN": {"cell_angstrom": [10.5, 10.5, 29.0], "elements": "Si O O O O Si Si O O O Si O Si O O Si Si O Si Si O O O O O O O Si O O Si O O O O O O O Si O Si Si O O Si O Si O O O O Si O O O O Si O O O Si O O Si O O Si O O Si Si Si O O O O Hf O O Hf Hf O O O O O Hf O O O O O Hf O O O Hf O O O O O O Hf O O Hf Hf Hf O O O O O Hf O O Hf Hf Hf O O Hf O O Hf O O O O Hf Hf O O Hf O Hf O Hf Hf O Hf Hf O In La In O O O O La O O In O O In O In O O O In", "tags": "11111010010010001101010101001101001111001001101010010010000111100101101111211121121112111212112221221111212212122111111222222121212211222212222211111111111111111111", "positions_angstrom": [[7.65, 3.51, 14.894], [7.334, 9.299, 12.133], [0.498, 8.615, 11.463], [1.784, 0.268, 12.162], [7.3, 4.452, 16.179], [1.683, 9.349, 5.826], [9.081, 6.952, 9.48], [3.358, 4.165, 8.421], [4.925, 0.256, 5.583], [8.425, 8.36, 9.937], [9.61, 0.079, 6.01], [5.833, 0.377, 8.05], [4.841, 2.476, 10.809], [0.012, 7.313, 8.702], [5.95, 8.423, 5.254], [5.747, 9.278, 8.32], [7.796, 2.023, 9.845], [4.076, 3.754, 11.35], [7.364, 8.308, 6.098], [6.467, 1.705, 13.26], [2.105, 6.207, 7.669], [0.6, 4.578, 12.511], [8.967, 1.576, 5.832], [8.56, 2.251, 15.315], [4.511, 8.769, 7.374], [5.83, 9.021, 9.905], [7.072, 8.589, 7.681], [4.584, 9.181, 5.78], [9.119, 2.617, 10.596], [3.087, 8.791, 10.793], [1.116, 0.447, 8.131], [6.337, 2.699, 10.09], [8.209, 4.13, 6.522], [3.106, 8.949, 5.102], [9.518, 9.657, 14.059], [5.588, 2.6, 17.908], [7.817, 0.371, 10.174], [5.333, 1.523, 12.084], [8.014, 2.541, 6.754], [8.266, 6.064, 8.422], [0.245, 9.039, 14.952], [0.682, 6.831, 7.297], [0.907, 7.991, 6.219], [2.142, 1.753, 14.286], [7.293, 9.333, 10.547], [1.533, 2.036, 8.116], [2.507, 0.24, 13.689], [8.243, 2.182, 8.326], [1.473, 5.19, 9.971], [2.145, 10.183, 7.137], [6.48, 2.259, 6.346], [1.706, 9.585, 10.99], [10.131, 0.107, 7.567], [10.202, 5.732, 6.641], [8.39, 4.624, 13.908], [7.892, 6.78, 5.929], [8.597, 5.654, 6.872], [3.987, 2.076, 7.156], [8.492, 9.428, 5.69], [9.206, 6.053, 10.842], [3.618, 7.301, 11.22], [3.779, 6.47, 9.823], [7.96, 1.889, 12.621], [5.31, 1.259, 6.787], [0.48, 10.253, 5.132], [3.777, 1.86, 9.692], [3.064, 2.584, 8.354], [1.203, 10.405, 9.667], [4.805, 7.483, 12.353], [2.675, 5.5, 8.989], [4.73, 6.607, 13.901], [2.024, 2.922, 15.475], [3.271, 2.791, 16.477], [0.464, 2.284, 19.262], [1.964, 8.862, 21.738], [0.129, -0.233, 19.789], [7.124, 9.044, 18.146], [0.224, 7.393, 15.1], [8.962, 8.862, 21.737], [3.771, 8.998, 18.263], [1.992, 6.293, 19.405], [3.714, 8.535, 23.551], [5.407, 7.817, 17.871], [0.365, 7.516, 19.659], [8.428, 0.218, 17.799], [1.96, 0.889, 21.537], [0.082, 3.851, 18.004], [7.432, 8.874, 16.109], [2.014, 7.686, 17.624], [5.463, 3.61, 21.737], [7.177, -0.224, 19.903], [8.964, 3.613, 21.74], [5.46, 6.462, 19.432], [5.404, 5.134, 17.938], [3.713, 0.842, 23.491], [0.212, 6.095, 23.501], [3.715, 9.974, 22.02], [9.188, 5.399, 17.745], [7.213, 6.093, 23.496], [1.964, 3.613, 21.735], [7.174, 2.323, 19.766], [9.033, 8.018, 18.005], [3.644, 7.546, 19.672], [5.496, 1.166, 19.414], [0.216, 3.284, 23.55], [7.207, 7.539, 19.613], [5.463, 7.389, 23.127], [0.212, 9.976, 22.021], [7.146, 3.836, 18.188], [7.212, 3.284, 23.552], [0.264, 4.979, 19.836], [0.212, 8.537, 23.55], [8.961, 0.89, 21.54], [3.569, 2.255, 19.385], [3.902, 3.763, 18.063], [3.655, 4.978, 19.857], [2.074, 4.421, 14.786], [8.881, 1.271, 19.402], [9.028, 6.515, 19.436], [8.962, 7.39, 23.127], [8.964, 6.141, 21.543], [3.714, 6.093, 23.499], [5.462, 2.138, 23.126], [5.461, 0.888, 21.54], [0.213, 0.843, 23.493], [1.98, 1.028, 19.493], [7.211, 8.535, 23.551], [2.093, -0.258, 17.977], [5.461, 6.136, 21.543], [6.184, 7.232, 14.364], [8.963, 2.138, 23.126], [1.962, 7.39, 23.13], [8.877, 2.826, 18.058], [7.276, 5.053, 19.824], [0.214, 4.728, 22.028], [5.464, 8.86, 21.735], [3.714, 4.727, 22.025], [7.214, 0.842, 23.497], [0.359, 8.98, 18.191], [7.214, 4.725, 22.025], [1.962, 6.141, 21.546], [1.963, 2.138, 23.123], [7.214, 9.976, 22.023], [3.713, 3.284, 23.55], [0.654, 6.405, 11.43], [9.507, 0.294, 12.062], [8.32, 0.251, 15.658], [6.257, 3.003, 14.197], [2.013, 5.021, 17.71], [3.997, 10.256, 13.665], [10.407, 9.712, 16.374], [8.195, 6.695, 15.605], [1.664, 9.587, 14.465], [5.372, -0.188, 17.935], [2.765, 4.442, 12.738], [2.543, 6.568, 12.201], [6.6, 0.412, 14.263], [5.753, 9.179, 13.58], [4.545, 5.079, 13.66], [9.174, 4.016, 12.089], [0.677, 2.902, 16.358], [3.756, -0.275, 19.927], [3.637, 7.249, 14.932], [2.03, 6.346, 15.786]]}, "run_times": ["melt and quench of 2 cells with the learned potential PET-MAD, 64 runs (164 atoms): 2,007 to 5,425 s each on 4 vCPUs (AMD EPYC, Intel Xeon).", "r²SCAN relaxation, 127 runs (164 atoms): 134 to 1,088 s each on 16 vCPUs (AMD EPYC, Intel Xeon).", "HSE06 single point, 4 runs (164 atoms): 428 to 749 s each on 16 vCPUs (AMD EPYC)."]}